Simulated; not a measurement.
{"formula": "GdNiB5O10", "space_group": "P2_1/c", "property": "effective masses", "method": {"name": "r²SCAN+U without spin–orbit coupling or phonons, as the bare bands' conductivity masses, averaged over each edge's carriers at 300 K", "program": "The DFT code and BoltzTraP2 26.3.1"}, "notes": ["A carrier's mass is the harmonic mean over directions.", "The distance to the next band is the least at one k-point, among the states within 0.1 eV of the edge.", "A density-of-states mass is that of one band with both spins which would hold as many carriers.", "Spin–orbit coupling on its heavy atoms can change the masses markedly.", "The moments are held in their order, which a real crystal may have lost at 300 K. Another order, even of nearly the same energy, can halve or double a heavy mass.", "Values are capped at 50 mₑ. A heavier mass is only rough, and the interpolation's noise can make it far too light.", "These masses can depend strongly on the U, and with the same U two codes differed by a quarter in one of our tests. Real carriers in such a crystal may hop as small polarons, which are left out.", "Coordinates of k are in the reciprocal axes of the conventional cell.", "The remaining notes are on the crystal's structure and ground state.", "In our tests on oxides, the gap in r²SCAN with a U missed measured ones by 0.5 eV on average, and was about as often too wide as too narrow.", "r²SCAN+U can choose the wrong magnetic order, or give one to a crystal that really has none."], "caution": "Some of these results are doubtful; see the notes after them.", "values": {"electron_mass_mₑ": "over 50", "electron_masses_by_direction_mₑ": {"along b": 40, "at 17° from a": 41, "at 17° from the normal to the ab plane": "over 50"}, "electron_density_of_states_mass_mₑ": 15, "effective_density_of_conduction_states_at_300_K_per_cm3": 1.4e+21, "conduction_bottom_at": "Γ", "distance_to_the_next_conduction_band_of_its_spin_eV": 0.0, "distance_to_the_conduction_bottom_of_the_other_spin_eV": 0.71, "hole_mass_mₑ": 10, "hole_masses_by_direction_mₑ": {"along b": 6.6, "normal to the ab plane": 10, "along a": 22}, "hole_density_of_states_mass_mₑ": 8.3, "effective_density_of_valence_states_at_300_K_per_cm3": 6e+20, "valence_top_at": "near k = (0, 0.29, 0)", "distance_to_the_next_valence_band_of_its_spin_eV": 0.0, "distance_to_the_valence_top_of_the_other_spin_eV": 0.17}, "structure": {"cell": {"a": 8.533, "b": 7.564, "c": 12.307, "beta": 129.98}, "sites": [["Gd", "4e", 0.0556, 0.1794, 0.2375], ["Ni", "4e", 0.4712, 0.5897, 0.8713], ["B", "4e", 0.0866, 0.6759, 0.6048], ["B", "4e", 0.1556, 0.6017, 0.994], ["B", "4e", 0.2794, 0.0337, 0.0567], ["B", "4e", 0.3413, 0.575, 0.255], ["B", "4e", 0.4767, 0.1881, 0.9107], ["O", "4e", 0.0272, 0.7284, 0.9813], ["O", "4e", 0.0958, 0.1082, 0.9205], ["O", "4e", 0.1187, 0.5562, 0.8743], ["O", "4e", 0.1913, 0.7044, 0.2273], ["O", "4e", 0.2344, 0.5288, 0.6496], ["O", "4e", 0.3143, 0.0925, 0.8], ["O", "4e", 0.3134, 0.5346, 0.1242], ["O", "4e", 0.3299, 0.6236, 0.51], ["O", "4e", 0.4217, 0.1509, 0.4292], ["O", "4e", 0.4558, 0.1518, 0.1385]], "relaxed_in": "r²SCAN+U (U = 2.4 eV on Ni)", "starting_structure": "a measured one from the Crystallography Open Database"}, "ground_state": {"method": "r²SCAN+U", "program": "dft", "energy_above_hull_meV_per_atom": 0, "magnetic_order": "ferrimagnetic", "kind_of_order_is_decided_in_this_method": false}, "notes_on_the_results": {"notes": ["Electrons, whose edge lies at Γ: 39.9 mₑ along b, 41.1 at 17° from a and 140 at 17° from the normal to the ab plane, with a harmonic mean of 53. Their density-of-states mass, that of one band with both spins which would hold as many carriers as all their valleys do, is 14.9 mₑ. At the edge's own wavevector, the next band of its spin lies 0.01 eV higher. Among the states within 0.1 eV of the edge, that vertical distance falls to zero. The other spin's edge lies about 0.71 eV higher.", "A check of the slopes at some points suggests that the interpolation makes the electrons about 8% too heavy.", "The remaining notes are on the crystal's structure and ground state.", "The magnetic order is undecided, since the lowest states are too close to rank with confidence."], "on_the_method": {"known_error": "We have no test on magnets or on bands as narrow as its electrons' and holes', whose masses depend strongly on the functional and the U, and whose real carriers often hop as small polarons."}}, "run_times": {"this_property": ["r²SCAN+U single point with band energies, 9 runs (68 atoms, 75 k-points, spin-polarised): from 56 s (bands at 2 k-points) to 4.2 min (bands at 160 k-points) on 16 vCPUs (AMD EPYC), summing to 25 min.", "BoltzTraP2, band interpolation and Boltzmann transport (68 atoms, 27 bands, 370 irreducible k-points): 6 s on 4 vCPUs (AMD EPYC).", "Together these used 6.7 vCPU-hours."]}}